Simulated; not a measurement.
{"formula": "Li3Y2ScTe6", "space_group": "C2/m", "property": "effective masses", "method": {"name": "r²SCAN+rVV10 without spin–orbit coupling or phonons, as the bare bands' conductivity masses, averaged over each edge's carriers at 300 K", "program": "The DFT code and BoltzTraP2 26.3.1", "known_error": "In our tests against HSE06 with spin–orbit coupling, r²SCAN's mean masses were 8% off for the electrons of 12 semiconductors and 13% off for the holes of nine, which were mostly too light."}, "notes": ["A carrier's mass is the harmonic mean over directions.", "The distance to the next band is the least at one k-point, among the states within 0.1 eV of the edge.", "Spin–orbit coupling on its heavy atoms can change the masses markedly.", "Coordinates of k are in the reciprocal axes of the conventional cell.", "The remaining notes are on the crystal's structure and ground state.", "Without spin–orbit coupling, a narrow gap in r²SCAN+rVV10 of a compound of Sb, Te, Hg or Tl can be too wide as well as too narrow.", "With spin–orbit coupling a gap in r²SCAN+rVV10 is usually too narrow, so it needn't be nearer the real one than the gap without."], "structure": {"cell": {"a": 7.392, "b": 12.804, "c": 7.407, "beta": 109.41}, "sites": [["Li", "2a", 0, 0, 0], ["Li", "4g", 0, 0.3319, 0], ["Y", "4h", 0, 0.1665, 0.5], ["Sc", "2d", 0, 0.5, 0.5], ["Te", "4i", 0.2618, 0, 0.7502], ["Te", "8j", 0.2448, 0.339, 0.7517]], "relaxed_in": "r²SCAN+rVV10", "starting_structure": "a calculated one from the Alexandria database"}, "values": {"electron_mass_mₑ": 0.48, "electron_masses_by_direction_mₑ": {"along b": 0.42, "at 7° from a": 0.45, "at 7° from the normal to the ab plane": 0.61}, "electron_density_of_states_mass_mₑ": 1.1, "effective_density_of_conduction_states_at_300_K_per_cm3": 3.1e+19, "conduction_bottom_at": "zone-boundary point k = (0, 1, 0)", "distance_to_the_next_conduction_band_eV": 0.27, "hole_mass_mₑ": 0.56, "hole_masses_by_direction_mₑ": {"along a": 0.5, "along b": 0.51, "normal to the ab plane": 0.71}, "hole_density_of_states_mass_mₑ": 1.5, "effective_density_of_valence_states_at_300_K_per_cm3": 4.5e+19, "valence_top_at": "Γ", "distance_to_the_next_valence_band_eV": 0.0}, "ground_state": {"method": "r²SCAN+rVV10", "program": "dft", "energy_above_hull_meV_per_atom": 10, "magnetic_order": "none"}, "notes_on_the_results": {"notes": ["Two bands meet at the valence top, to within 5 meV."]}, "run_times": {"this_property": ["r²SCAN+rVV10 single point with band energies, 6 runs (12 atoms, 3×3×3 k-mesh): from 8 s (bands at 55 k-points) to 25 s (bands at 320 k-points) on 16 vCPUs (Intel Xeon), summing to 87 s.", "BoltzTraP2, band interpolation and Boltzmann transport (12 atoms, 6 bands, 670 irreducible k-points): 35 s on 4 vCPUs (Intel Xeon).", "Together these used 26 vCPU-minutes."]}}